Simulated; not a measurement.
{"formula": "Ag2ZnGeTe4", "space_group": "I-4", "property": "Seebeck coefficient against doping and temperature", "of": {"carriers": "holes"}, "method": {"name": "Boltzmann equation at a constant relaxation time, on r²SCAN's bands with spin–orbit coupling and without rVV10", "program": "The DFT code and BoltzTraP2 26.3.1", "known_error": "In our tests on 18 doped crystals with gaps under 1 eV in r²SCAN, it missed 76 measured coefficients by 24 μV/K in the median, and nine in ten by under 100."}, "notes": ["BoltzTraP2 interpolated the bands from 219 k-points that symmetry leaves distinct, and misses further points near the edges by about 2 meV.", "The undoped values hang on the gap, and the coefficient above all on the assumption that electrons and holes have the same relaxation time. At 300 K they hold only for a perfect crystal, since a real one's defects can outnumber so few carriers.", "Each mass is that of one parabolic band with as many holes and the same conductivity or Seebeck coefficient. Those are of the holes alone, and count the undoped crystal's own among them.", "The values without an axis are for grains of all orientations side by side.", "While one sign of carrier conducts, the coefficient depends on how the relaxation time changes with energy, and not on its length. The second set of values has scattering in proportion to the density of states, which in doped crystals missed measurements by more, nearly always falling short, and sometimes had the wrong sign.", "Doping only moves the Fermi level in the static crystal's bands, which is crude at 10²¹ per cm³. Phonon drag and polarons are left out, and whether the crystal can be so doped or so heated isn't calculated.", "The remaining notes are on the crystal's structure and ground state.", "The ground state's two gaps alone don't show whether spin–orbit coupling has inverted the bands.", "r²SCAN+rVV10 puts Cu's and Ag's filled d levels too high, so such a compound's gap is typically 0.6 to 1.1 eV too narrow, and can close.", "With spin–orbit coupling a gap in r²SCAN+rVV10 is usually too narrow, unless the bands are inverted, so it needn't be nearer the real one than the gap without."], "caution": "Some of these results are doubtful; see the notes after them.", "structure": {"cell": {"a": 6.319, "c": 12.005}, "sites": [["Ag", "2a", 0, 0, 0], ["Ag", "2c", 0, 0.5, 0.25], ["Zn", "2b", 0, 0, 0.5], ["Ge", "2d", 0, 0.5, 0.75], ["Te", "8g", 0.2305, 0.2534, 0.6242]], "relaxed_in": "r²SCAN+rVV10", "starting_structure": "a calculated one, made by putting other elements into a structure from the Materials Project or the Crystallography Open Database and relaxing it with the learned potential PET-OMat"}, "values": {"net_doping_per_cm3": [1e+18, 1e+19, 1e+20, 1e+21], "seebeck_coefficient_microvolt_per_K": {"300 K": [363, 198, 92, 31], "600 K": [88, 305, 162, 62], "900 K": [-14, 154, 213, 89]}, "seebeck_coefficient_with_scattering_by_density_of_states_microvolt_per_K": {"300 K": [247, 91, 39, -1], "600 K": [-139, 148, 77, 2], "900 K": [-101, -29, 102, 11]}, "seebeck_coefficient_by_axis_microvolt_per_K": {"a": {"300 K": [399, 223, 94, 29], "600 K": [69, 317, 165, 59], "900 K": [-39, 138, 214, 85]}, "c": {"300 K": [328, 166, 87, 34], "600 K": [123, 286, 158, 67], "900 K": [38, 185, 213, 96]}}, "conductivity_over_relaxation_time_1e18_per_ohm_m_s": {"300 K": [0.083, 0.72, 5.7, 40], "600 K": [0.17, 0.62, 5.4, 38], "900 K": [0.87, 0.98, 5.0, 35]}, "conductivity_over_relaxation_time_by_axis_1e18_per_ohm_m_s": {"a": {"300 K": [0.062, 0.6, 5.8, 39], "600 K": [0.16, 0.58, 5.4, 37], "900 K": [0.89, 0.98, 4.9, 34]}, "c": {"300 K": [0.13, 0.96, 5.7, 41], "600 K": [0.18, 0.71, 5.5, 40], "900 K": [0.84, 0.99, 5.1, 37]}}, "undoped_seebeck_coefficient_microvolt_per_K": {"300 K": -230, "600 K": -93, "900 K": -36}, "undoped_seebeck_coefficient_with_scattering_by_density_of_states_microvolt_per_K": {"300 K": -426, "600 K": -190, "900 K": -106}, "undoped_seebeck_coefficient_by_axis_microvolt_per_K": {"a": {"300 K": -301, "600 K": -118, "900 K": -61}, "c": {"300 K": -128, "600 K": -46, "900 K": 18}}, "undoped_conductivity_over_relaxation_time_1e18_per_ohm_m_s": {"300 K": 0.0033, "600 K": 0.17, "900 K": 0.88}, "undoped_conductivity_over_relaxation_time_by_axis_1e18_per_ohm_m_s": {"a": {"300 K": 0.003, "600 K": 0.17, "900 K": 0.9}, "c": {"300 K": 0.0041, "600 K": 0.18, "900 K": 0.84}}, "undoped_carriers_of_each_sign_per_cm3": {"300 K": 1.2e+16, "600 K": 1e+18, "900 K": 7.3e+18}, "fermi_level_below_the_valence_band_top_eV": {"300 K": [-0.04, 0.03, 0.15, 0.42], "600 K": [-0.13, -0.03, 0.12, 0.41], "900 K": [-0.15, -0.1, 0.07, 0.38]}, "conductivity_mass_in_electron_masses": {"300 K": [0.34, 0.39, 0.49, 0.71], "600 K": [0.45, 0.46, 0.52, 0.74], "900 K": [0.53, 0.54, 0.57, 0.8]}, "seebeck_mass_in_electron_masses": {"300 K": [0.36, 0.44, 0.7, 1.0], "600 K": [0.58, 0.61, 0.74, 1.0], "900 K": [0.73, 0.74, 0.81, 1.0]}, "highest_power_factor_over_relaxation_time_1e10_W_per_m_K2_s": {"300 K": 4.9, "600 K": 16, "900 K": 30}, "doping_at_that_power_factor_per_cm3": {"300 K": 1e+20, "600 K": 3e+20, "900 K": 5e+20}, "seebeck_coefficient_at_that_power_factor_microvolt_per_K": {"300 K": 83, "600 K": 106, "900 K": 122}, "with_a_coefficient_of_at_least_100_microvolt_per_K": {"highest_power_factor_over_relaxation_time_1e10_W_per_m_K2_s": {"300 K": 4.7}, "doping_at_that_power_factor_per_cm3": {"300 K": 8e+19}, "seebeck_coefficient_at_that_power_factor_microvolt_per_K": {"300 K": 101}}, "gap_of_these_bands_eV": 0.27}, "ground_state": {"method": "r²SCAN+rVV10", "program": "dft", "energy_above_hull_meV_per_atom": 0, "magnetic_order": "none"}, "notes_on_the_results": {"notes": ["The undoped crystal's own electrons and holes change the coefficient by 10 μV/K or more up to 10¹⁹ per cm³ at 600 K and up to 10¹⁹ at 900 K, and the second set's often at heavier doping and lower temperature too. Those values, of which some even have their sign reversed, hang on the gap, and on giving electrons and holes the same relaxation time. r²SCAN usually makes a gap too narrow. HSE06 gives these bands a gap of 0.72 eV.", "The bands have a gap of 0.27 eV, against a gap of 0.44 eV without spin–orbit coupling.", "Within 0.3 eV of their top, the valence bands have maxima at Γ (one valley) and at Γ (one valley, 0.11 eV lower).", "The highest power factor is sought among the dopings of 10¹⁷ to 10²¹ per cm³ that give the coefficient the carriers' own sign, and leave the Fermi level within 0.5 eV of the gap. At 300 K its coefficient is under 100 μV/K in size, so the carriers' own conduction of heat would leave a poor thermoelectric."]}, "run_times": {"this_property": ["r²SCAN single point, 2 runs (8 atoms): 8 s (36 k-points) and 25 s (147 k-points) on 4 vCPUs.", "r²SCAN single point with band energies, 2 runs (8 atoms, 5×5×5 k-mesh): 22 s (bands at 3 k-points) and 51 s (bands at 80 k-points) on 4 vCPUs (Intel Xeon).", "r²SCAN+SOC single point with band energies, 4 runs (8 atoms, 75 k-points): from 20 s (bands at 26 k-points) to 52 s (bands at 108 k-points) on 16 vCPUs (AMD EPYC), summing to 2.3 min.", "BoltzTraP2, band interpolation and Boltzmann transport (8 atoms, 8 bands, 219 irreducible k-points): 6 s on 4 vCPUs (AMD EPYC).", "BoltzTraP2, band interpolation and search for valleys (8 atoms, 8 bands, 219 irreducible k-points): 5 s on 4 vCPUs (AMD EPYC).", "Together these used 44 vCPU-minutes."]}}